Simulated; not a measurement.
{"formula": "CaZnSi2O6", "space_group": "C2/c", "property": "vacancy", "of": {"defect": "Zn vacancy", "ends_as": "Ca on Zn's site beside a vacancy of Ca", "charge": 0}, "method": {"name": "r²SCAN supercell, relaxed in a fixed cell", "program": "dft", "known_error": "In 25 pure metals the vacancy's energy was 0.3 eV from the measured one on average and up to 1.1 eV off, and five vacancies other than O's in compounds with a gap were 0.2 to 1.1 eV too low; no alloy or metallic compound was checked, and of magnetic compounds only two oxides, whose O vacancies were 0.3 and 0.9 eV too high."}, "notes": ["It is in a supercell of 120 atoms that repeats every 10.4 Å.", "In the compound the chemical potential of Zn is at most its element's, and wherever it is lower, the vacancy costs less by as much.", "Only the neutral defect was calculated, though in a crystal with a gap a charged one may cost less.", "The remaining notes are on the crystal's structure and ground state.", "The gap in r²SCAN is typically 20 to 30% too narrow, by our tests."], "caution": "Some of these results are doubtful; see the notes after them.", "structure": {"cell": {"a": 9.815, "b": 8.95, "c": 5.256, "beta": 105.93}, "sites": [["Ca", "4e", 0, 0.2009, 0.25], ["Zn", "4e", 0, 0.5943, 0.25], ["Si", "8f", 0.2136, 0.0927, 0.7699], ["O", "8f", 0.1164, 0.4111, 0.1439], ["O", "8f", 0.1396, 0.2492, 0.6775], ["O", "8f", 0.1499, 0.0186, 0.005]], "relaxed_in": "r²SCAN", "starting_structure": "a measured one from the Crystallography Open Database"}, "values": {"formation_energy_with_its_atom_put_in_its_element_eV": 6.85, "the_same_with_no_atom_moved_eV": 8.14, "element_as": "hcp Zn (space group P6_3/mmc)", "change_of_net_moment_muB": null}, "ground_state": {"method": "r²SCAN", "program": "dft", "energy_above_hull_meV_per_atom": 10, "magnetic_order": "none"}, "notes_on_the_results": {"notes": ["Relaxing moves the nearest atoms: 6 O by 0.04 to 0.35 Å outwards. One Ca atom moves into the empty site and leaves its own, so the defect is an antisite beside a vacancy of Ca. The distances that shorten by 0.4 Å or more, to under 3.6 Å, are 1 Ca–O from 3.66 to 2.23 Å, 1 Ca–O from 4.90 to 2.30 Å, 1 Ca–Ca from 5.26 to 3.35 Å, 1 Ca–O from 4.04 to 2.31 Å, 1 Ca–O from 5.05 to 2.44 Å, 1 Ca–Zn from 3.52 to 3.07 Å and 7 more, which may include new bonds.", "It has no moment. A state with 2.0 μB lies 0.06 eV lower in this cell. It was set aside, since it lies higher once each has its estimated correction for band filling. That estimate is rough for such a vacancy, so its moment is unsure. The crystal's gap in r²SCAN is 4.98 eV, and the vacancy leaves 2.0 holes in the valence band or near it. Electrons or holes crowd the band of so small a cell, and an estimate of that, 0.13 eV, has been taken off the energy. Even so, the vacancy's energy can lie 0.5 eV from a lone one's.", "Many real oxides, nitrides and halides trap a hole on one or two anions beside a cation's vacancy, and a functional without exact exchange tends to spread it. So such a vacancy's empty levels may lie much deeper in the gap, and nothing here shows that it is a shallow acceptor.", "A learned potential (PET-OMat) gave DFT its first guess, and found no other low minimum by pushing the atoms around this vacancy. Four further starting structures for DFT had a new bond between two of the vacancy's anions. Those gave no clearly lower form. The potential also relaxed nearby atoms of other elements into the empty site. Only its lowest result was a further starting structure for DFT, with one Ca moved in from 3.2 Å away. That led to the lowest form. No run began with a new bond between the anions around the site that the Ca left, which might lower the form with the moved Ca. A form with the site still empty could persist behind a barrier, which wasn't calculated. Such a search can miss a still lower form. Also relaxed: the same site from its first guess, 0.60 eV higher (its largest move is Ca's 0.29 Å); the same site from a starting structure with bonded anions, 0.73 eV higher (its largest move is O's 1.00 Å and its shortest new contact is O–O at 1.48 Å). Part of that comparison is only on the relaxation's coarser k-points."]}, "run_times": {"this_property": ["The learned potential PET-OMat, relaxations of a supercell with a vacancy (119 atoms, 1 defect position): 2.6 min on 16 vCPUs (AMD EPYC).", "r²SCAN relaxation in a fixed cell, 9 runs (119 atoms, 4 k-points): from 34 s (6 steps) to 92 s (spin-polarised, 6 steps) on 16 vCPUs (AMD EPYC), summing to 10 min.", "r²SCAN single point, 20 runs (119 atoms, spin-polarised): from 35 s (4 k-points) to 1.9 min (12 k-points) on 16 vCPUs (AMD EPYC), summing to 16 min.", "r²SCAN single point, 2 runs (20 atoms): 9 s (24 k-points) and 24 s (72 k-points) on 4 vCPUs (AMD EPYC).", "r²SCAN relaxation in a fixed cell, 2 runs (4 k-points): 3.4 min (119 atoms, 5 steps) and 7.9 min (120 atoms, 6 steps) on 4 vCPUs (Intel Xeon).", "r²SCAN relaxation in a fixed cell (119 atoms, 4 k-points, spin-polarised, 6 steps): 70 s on 16 vCPUs (Intel Xeon).", "r²SCAN single point, 6 runs (119 atoms): from 3.0 min (4 k-points) to 9.2 min (4 k-points, spin-polarised) on 4 vCPUs (Intel Xeon), summing to 33 min.", "Together these used 11 vCPU-hours.", "Its runs, timed or not, include those on the perfect crystal, but not any shared ones behind its element's energy.", "Besides those, the learned potential PET-OMat, relaxations with an atom of another element moved into the empty site: 23 min on 16 vCPUs (AMD EPYC), for 64 vacancies at once."]}}